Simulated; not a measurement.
{"formula": "Th7Ni3", "space_group": "P6_3mc", "property": "optical response and colour of a metal", "method": {"name": "r²SCAN", "program": "dft", "known_error": "In our tests on 21 metals, its reflectance near 633 nm missed the measured one by 4 percentage points in the median, but by 19 to 28 in copper, TiN and AuAl₂, and in an earlier test by 38 in VN."}, "notes": ["The spectrum is that of independent particles, without local fields or spin–orbit coupling. The free electrons' damping isn't calculated, but taken as 0.1 eV. The transitions between bands are smeared by 0.1 eV, and their lifetimes, which would smooth peaks and dips, are left out.", "A reflectance is a flat surface's at normal incidence, and the colour is that of its mirror reflection in daylight. They and ε are means over polarisations. The film is free-standing and has that mean ε, and the sunlight is AM1.5G. The sphere is far smaller than the wavelength, and a value for a range is a mean over photon energy.", "The lowest plasmon is taken as the first energy at which ε₁ rises through zero with an ε₂ under 2, or under 5 if that zero is sharp. The strongest peak of energy loss can lie far higher. Over 8 eV ε₁ often grazes zero, so the plasmon can be many eV wide, and another zero could have counted. Its energy hasn't been tested against measurement."], "structure": {"cell": {"a": 9.817, "c": 6.207}, "sites": [["Th", "2b", "1/3", "2/3", 0], ["Th", "6c", 0.1272, 0.8728, 0.1639], ["Th", "6c", 0.4555, 0.5445, 0.4667], ["Ni", "6c", 0.1861, 0.8139, 0.7304]], "relaxed_in": "r²SCAN", "starting_structure": "a measured one from the Crystallography Open Database"}, "values": {"unscreened_plasma_energy_of_free_electrons_eV": 2.2, "polarisation_of_plasmon_and_onset": "none, as they are those of the mean ε", "lowest_plasmon_eV": 13.1, "interband_onset_eV": null, "reflectance_percent": {"450 nm": 67, "550 nm": 71, "633 nm": 73, "650 nm": 73}, "permittivity_at_633_nm": {"ε1": -19, "ε2": 28}, "interband_ε2": {"0.5 eV": 173, "0.75 eV": 110, "1 eV": 85, "1.25 eV": 61, "1.5 eV": 44, "2 eV": 27, "3 eV": 13, "5 eV": 7.3}, "plasmonic_quality_−ε1/ε2_at_633_nm": 0.67, "colour_CIELAB": {"L*": 88, "a*": 0, "b*": 4, "C*": 4}, "sunlight_absorbed_by_an_opaque_piece_percent": 27, "daylight_through_a_10_nm_film_percent": 16, "width_of_hyperbolic_range_eV": 0.0, "absorption_of_a_small_sphere_in_water_um2_per_um3": {"400 to 700 nm": 12, "700 to 1350 nm": 2.4}, "mean_interband_ε2_from_800_to_2500_nm": 87}, "ground_state": {"method": "r²SCAN", "program": "dft", "energy_above_hull_meV_per_atom": 0, "magnetic_order": "none"}, "notes_on_the_results": {"notes": ["With the transitions between bands, the lowest plasmon lies at 13.10 eV, where the mean ε₁ rises through zero and ε₂, with the free electrons' part, is 0.70.", "The mean ε₂ of the transitions between bands is already over 1 at 0.3 eV, the lowest energy that is looked at, so no onset is given. A clear window, in which it stays under 1 just above the plasmon, is looked for only where the plasmon lies under 5 eV.", "The absorption of a small sphere of it in water has no strong, clear peak between 0.5 and 5 eV, but rises to 70 μm² per μm³ by 5 eV. The sphere's plasmon needs ε₁ near −3.5 and a small ε₂."]}, "run_times": {"this_property": ["r²SCAN single point with independent-particle optics (20 atoms, 175 k-points, 482 bands, k·p interpolation between the k-points): 9.0 min on 4 vCPUs (AMD EPYC)."]}}